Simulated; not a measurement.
{"formula": "Rb2ZrF6", "space_group": "P-3m1", "property": "dielectric response", "method": {"name": "r²SCAN perturbation theory, at 0 K", "program": "dft", "known_error": "In our tests against measurements, in r²SCAN, electronic permittivities under 5, in transition metals' compounds, were typically 10% off (4 crystals), and static ones under 20 were 4% off (85, mostly measured at room temperature)."}, "notes": ["The indices and the reflectance, at normal incidence, hold well below the gap and above the vibrations, and the polarisability is by Clausius and Mossotti's relation. A single permittivity is a mean over directions, and the single index and the reflectance follow from the mean electronic permittivity. The principal indices are listed lowest first, and the birefringence is their spread.", "Tensors have x along a and y in the plane of a and b, and a Born tensor is that of the atom at its site's listed position, with a row for each direction of the field.", "The listed frequencies are harmonic, at Γ and transverse, with each degenerate set given once. Stability away from Γ wasn't calculated.", "The remaining notes are on the crystal's structure and ground state.", "The gap of a halide in r²SCAN is typically 25 to 35% too narrow, by our tests."], "values": {"static_permittivity": 7.85, "electronic_permittivity": 2.16, "ionic_permittivity": 5.7, "refractive_index": 1.47, "principal_refractive_indices": [1.456, 1.475, 1.475], "birefringence": 0.018, "reflectance_below_the_gap": 0.036, "electronic_polarisability_Å3_per_formula_unit": 10.3, "static_permittivity_tensor": [[7.89, 0, 0], [0, 7.89, 0], [0, 0, 7.78]], "electronic_permittivity_tensor": [[2.17, 0, 0], [0, 2.17, 0], [0, 0, 2.12]], "born_charges_e": [{"site": "Rb", "mean": 1.27}, {"site": "Zr", "mean": 4.35, "tensor": [[4.44, 0, 0], [0, 4.44, 0], [0, 0, 4.17]]}, {"site": "F", "mean": -1.15, "tensor": [[-1.34, 0.3, 0.43], [0.3, -0.99, -0.25], [0.43, -0.25, -1.12]]}], "infrared_active_frequencies_cm-1": [86, 90, 143, 162, 215, 489, 499], "permittivity_that_each_adds": [1.14, 2.94, 0.0, 0.52, 0.4, 0.22, 0.48], "other_optical_frequencies_cm-1": [43, 73, 77, 85, 150, 229, 248, 463, 577], "highest_polar_longitudinal_frequency_cm-1": 582}, "structure": {"cell": {"a": 6.124, "c": 4.766}, "sites": [["Rb", "2d", "1/3", "2/3", 0.3019], ["Zr", "1a", 0, 0, 0], ["F", "6i", 0.1592, 0.8408, 0.7691]], "relaxed_in": "r²SCAN", "starting_structure": "a measured one from the Crystallography Open Database"}, "ground_state": {"method": "r²SCAN", "program": "dft", "energy_above_hull_meV_per_atom": 0, "magnetic_order": "none"}, "notes_on_the_results": {"notes": ["Of the 5.70 that the ions add to the mean permittivity, 2.94 comes from the vibration at 90 cm⁻¹ (kinetic energy 53% Rb, 35% F and 12% Zr), 1.14 from that at 86 cm⁻¹ (54% Rb, 28% F and 17% Zr) and 0.52 from that at 162 cm⁻¹ (65% F and 35% Zr). The polar vibrations' mean frequency, weighted by what each adds and taken over inverse squares, is 101 cm⁻¹.", "The lowest optical vibration's kinetic energy is 100% F, and the highest one's 100% F.", "The structure's symmetry forbids piezoelectricity."]}, "run_times": {"this_property": ["r²SCAN DFPT Γ-point phonons, permittivity and Born charges with their ground state (9 atoms, 80 k-points, further k-points of its own for the field's response): 12 s on 16 vCPUs (AMD EPYC)."]}}